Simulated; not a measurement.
{"formula": "KTl2SbI6", "space_group": "R3", "property": "orbital make-up of the electronic states", "method": {"name": "r²SCAN+rVV10, with Löwdin's projections of the states", "program": "our DFT code", "known_error": "In our tests on 61 crystals, our DFT code and VASP agreed within 0.05 eV on a centre and 1 point on a share nine times in ten, but another choice of orbitals often changes a share by 10 to 60% of itself, and typically moves a centre by 0.1 eV, or by 0.3 for an early metal's d and 0.7 for a metal's p."}, "notes": ["Our DFT code projects the states on free atoms' orbitals, made orthogonal by Löwdin's method, and our own script averages over energy, so counts and shares are approximate.", "A shell's centre is the mean energy of the middle 80% of its filled states, over all its element's atoms, and its marks are the means around their 10% and 90% points. Its count includes its share of the bonds, so a formally empty shell has one too.", "Energies are from the valence-band top, and states are counted down to −17 eV. A shell may have gaps between its marks, so its centre is a mean and needn't be a level. Weight in a distant band can pull a mark far out, and the centre too.", "The shares of the highest filled and the lowest empty state are means over any states that are degenerate with them. Those within 0.3 eV can differ, since a flatter band nearby can outweigh that state.", "The rest of the states lies in shells that aren't named, such as most elements' outer s, or in no orbital, as between the atoms. Most metals' empty p shells aren't projected on, so their neighbours' counts and shares take in part of that weight.", "These states are calculated without spin–orbit coupling, which would split I 5p, Sb 5p and Tl 6p.", "The remaining notes are on the crystal's structure and ground state.", "Without spin–orbit coupling, the gap in r²SCAN+rVV10 of a halide of Tl or Pb is typically about 10% too narrow.", "With spin–orbit coupling a gap in r²SCAN+rVV10 is usually too narrow, so it needn't be nearer the real one than the gap without."], "structure": {"cell": {"a": 8.647, "c": 20.725}, "sites": [["K", "3a", 0, 0, 0], ["Tl", "3a", 0, 0, 0.205], ["Tl", "3a", 0, 0, 0.726], ["Sb", "3a", 0, 0, 0.5138], ["I", "9b", 0.0095, 0.7271, 0.6021], ["I", "9b", 0.067, 0.3531, 0.0992]], "relaxed_in": "r²SCAN+rVV10", "starting_structure": "a calculated one from the Alexandria database"}, "values": {"filled_shells": {"K 3p": {"electrons_per_atom": 6.0, "centre_eV": -13.14, "lower_mark_eV": -13.2, "upper_mark_eV": -13.0}, "Tl 6s": {"electrons_per_atom": 2.0, "centre_eV": -3.9, "lower_mark_eV": -4.7, "upper_mark_eV": -0.4}, "Tl 6p": {"electrons_per_atom": 0.9, "centre_eV": null, "lower_mark_eV": null, "upper_mark_eV": -1.0}, "Sb 5s": {"electrons_per_atom": 2.0, "centre_eV": -7.99, "lower_mark_eV": -12.1, "upper_mark_eV": -0.4}, "Sb 5p": {"electrons_per_atom": 2.4, "centre_eV": null, "lower_mark_eV": null, "upper_mark_eV": -2.8}, "I 5p": {"electrons_per_atom": 5.3, "centre_eV": -1.38, "lower_mark_eV": -3.3, "upper_mark_eV": -0.4}}, "shares_within_0.3_eV_of_the_valence_band_top_percent": {"I 5p": 81, "Sb 5s": 9, "Tl 6s": 8, "Tl 6p": 1, "the rest": 1}, "shares_within_0.3_eV_of_the_conduction_band_bottom_percent": {"Sb 5p": 50, "I 5p": 28, "Tl 6p": 10, "the rest": 12}, "shares_of_the_highest_filled_state_percent": {"I 5p": 85, "Sb 5s": 8, "Tl 6s": 7, "the rest": 1}, "shares_of_the_lowest_empty_state_percent": {"Sb 5p": 50, "I 5p": 25, "Tl 6p": 8, "the rest": 17}}, "ground_state": {"method": "r²SCAN+rVV10", "program": "our DFT code", "energy_above_hull_meV_per_atom": 61, "magnetic_order": "none"}, "notes_on_the_results": {"notes": ["Part of Tl 6p lies far down, among the s bands, which pull its lower mark down to −11.9 eV, and can pull its centre too, which comes out at −3.13 eV, so neither is given as a value.", "Part of Sb 5p lies far down, among the s bands, which pull its lower mark down to −9.7 eV, and can pull its centre too, which comes out at −3.69 eV, so neither is given as a value.", "The highest energy at which K 3p holds most of the states is −13.12 eV, and the next band begins 0.60 eV above that."]}, "run_times": {"this_property": ["Our DFT code, r²SCAN+rVV10 single point with density of states (10 atoms, 4×4×4 k-mesh, 8×8×8 k-mesh for the density of states): 39 s on 16 vCPUs (AMD EPYC)."]}}